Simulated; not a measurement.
{"formula": "TiNbFe2", "space_group": "P4/mmm", "property": "magnetic ground state among collinear orders", "method": {"name": "r²SCAN", "program": "dft", "known_error": "On metals of V to Ni other than oxides and halides in our tests, it told rightly whether a magnet has a net moment or is an antiferromagnet in 82 of 96, made strong magnets' net moments 14% too large on average, and gave moments to 13 of 22 that have no magnetic order. Its competing phases and elements may have used any of our builds. Put on one zero, their energies agreed within 0.13 meV per atom in nine of ten, but about one magnetic run in fifty ended in another state."}, "notes": ["The moments are spins alone, and a site's is that within a sphere whose radius is about 0.4 of its atom's shortest bond.", "The polarisation is averaged over about 0.1 eV.", "Moments that are too large can reverse the polarisation's sign, as they do in iron.", "r²SCAN puts the magnetic metals Cr, Fe and Co too low in energy beside many of their compounds, so one that has been made can seem unstable, most of all where that element is among its competing phases.", "In our tests r²SCAN made most magnetic metals' net moments too large, a few by over half. A weak moment can be several times too large, and even a large one may not be real."], "caution": "Some of these results are doubtful; see the notes after them.", "values": {"magnetic_order": "ferrimagnetic", "kind_of_order_is_decided_in_this_method": true, "net_moment_μB_per_formula_unit": 1.41, "magnetisation_T": 0.29, "site_moments_μB": {"Ti": -0.84, "Nb": -0.55, "Fe": 1.83}, "spin_polarisation_at_fermi_level_percent": 0, "list_of_orders": [{"order": "the ground state's order (spins opposed in all of the Fe–Ti pairs at 2.64 Å, none of the Fe–Fe pairs at 3.03 Å and none at 3.05 Å)", "energy_meV_per_magnetic_atom": 0}, {"order": "spins opposed in all of the Fe–Fe pairs at 3.03 Å and none at 3.05 Å (no moment on Ti)", "energy_meV_per_magnetic_atom": 31}, {"order": "spins opposed in none of the Fe–Fe pairs at 3.03 Å and half at 3.05 Å (no moment on Ti)", "energy_meV_per_magnetic_atom": 38}]}, "structure": {"cell": {"a": 4.31, "c": 3.033}, "sites": [["Ti", "1a", 0, 0, 0], ["Nb", "1c", 0.5, 0.5, 0], ["Fe", "2e", 0, 0.5, 0.5]], "relaxed_in": "r²SCAN", "starting_structure": "a calculated one from the Alexandria database"}, "ground_state": {"method": "r²SCAN", "program": "dft", "energy_above_hull_meV_per_atom": 88}, "notes_on_the_results": {"notes": ["By their coarse meshes of k-points, the list's energies can be several meV off.", "Another structure of this formula, one built by analogy in space group Fm-3m, lies 6 meV per atom below the crystal.", "This is the lowest state found from 15 collinear starts. The list's distances and energies, per Fe, are from rougher runs with fewer k-points, on the structure relaxed from parallel spins. Some spins of a parallel start turned over by themselves, so there is no relaxed parallel state to compare with. The list leaves out further states, from +93 up."]}}